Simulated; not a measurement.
{"material": "amorphous SiO₂/largely crystalline HfO₂ with an oxide layer of 50% Ge and 50% Tl", "family": "dipole layers between amorphous silica and largely crystalline hafnia", "design": {"dopant": "Tl", "codopant": "Ge", "share": 50}, "added_cations_1e14_per_cm2": {"Ge": 3.63, "Tl": 3.63}, "method": "Learned potentials made this structure. NEP89 quenched the two films, and PET-MAD relaxed them, and then, with every mass set to 25 u, melted the middle of the stack at 5000 K, held it at 3200 K for 4.5 ps, cooled it to 1400 K in 9 ps and then to 100 K, and relaxed it. r²SCAN at 500 eV (PAW, Γ point, dipole correction) then relaxed it for up to 12 steps, towards 0.12 eV/Å. Atoms tagged 0 stayed where the potentials put them, and those tagged 2 moved as one body. The undoped stacks' and crystalline oxides' values were calculated beforehand in the DFT code, with the same PAW files. A threshold shift is the vacuum step of a blank, which is the same stack with a layer of HfO₂, less this stack's.", "check_against_measurements": "This method missed its check: for six elements, differences between mean shifts were 0.32 V off, where 0.25 was allowed and predicting no change gives 0.44. That supports a large change's direction, and not its size. The other quantities are unchecked. No measured shift was compared for Ge. No measured shift was compared for Tl.", "limits": "There is no silicon channel, gate metal or fixed charge, and the layer was put at the interface by hand. The potentials have no explicit long-range electrostatics. PET-MAD's energies favour large dipoles more than r²SCAN's do, so it probably exaggerates differences between layers. The slab's free faces can set its gap. The melt's height is fixed by an assumed volume for each oxide, which the added thickness mostly repeats.", "note": "This is one small glass. Its step scatters from glass to glass by 0.6 to 1.2 V, depending on the layer, so only the mean of many is a prediction. A state's shares are as the DFT code divides it among the atoms, and another division would give other shares.", "zero_of_the_shifts": "The blank only adds HfO₂ to HfO₂, which should shift nothing, yet its vacuum step lies 0.26 ± 0.05 V from that of the stack with no layer, for an unknown cause. So the zero of these shifts is unsure by about that much, and those from the blank were mostly more negative than the measured ones.", "threshold_shift_of_all_cells_V": {"mean": -0.809, "standard_error": 0.084, "cells": 128, "mean_from_the_stack_with_no_layer": -0.544}, "r2SCAN": {"vacuum_step_hafnia_less_silica_eV": 0.357, "slab_gap_eV": 2.796, "highest_filled_state_shares": {"Si": 0.01, "O": 0.82, "Hf": 0.03, "Ge": 0.0, "Tl": 0.14}, "lowest_empty_state_shares": {"Si": 0.02, "O": 0.31, "Hf": 0.0, "Ge": 0.0, "Tl": 0.66}, "threshold_shift_V": -1.598, "largest_force_left_eV_per_angstrom": 0.119, "dopants": {"Ge": {"effective_coordination_number": 3.95, "oxygen_bond_angstrom": 1.745, "share_of_its_oxygens_on_Si": 0.4, "share_of_its_oxygens_on_Hf": 0.53}, "Tl": {"effective_coordination_number": 3.63, "oxygen_bond_angstrom": 2.714, "share_of_its_oxygens_on_Si": 0.69, "share_of_its_oxygens_on_Hf": 0.44}}, "Si_O_Si_bridges": 42, "oxygens_on_one_Si": 12, "O_O_bonds": 0}, "structure_from_the_learned_potentials": {"cell_angstrom": [10.5, 10.5, 29.0], "elements": "Si Si O O O O Si Si O Si Si Si O O Si O O O O O Si Si Si O Si Si O O Si Si O Si O O O O O Si Si O O O O O O O O O O O Si O Si O O O Si O O O Si O O O O O O O O Si Si O O O O O Hf Hf Hf O O O Hf O O O O O Hf O Hf O Hf O O O O Hf O O Hf O Hf Hf Hf O O Hf Hf O Hf O O O O O Hf O O O O O Hf Hf Hf O Hf O Hf O O O O O O Hf O O O O O Hf O Hf Ge Ge O O Tl O Tl O O O O Ge O O Tl O Tl Ge", "tags": "111011101000100000101010100111110001000011100110010010100101111001100101112111111212122221212121122212221112112222121112212121122211112222221121111111111111111111", "positions_angstrom": [[0.546, 1.476, 10.427], [8.17, 1.073, 9.147], [1.736, 5.624, 9.427], [2.651, 1.291, 7.159], [0.656, 1.554, 12.03], [4.694, 3.971, 13.261], [1.461, 1.337, 13.497], [8.625, 1.405, 6.05], [7.209, 7.469, 12.874], [2.862, 2.906, 7.09], [1.826, 6.92, 8.443], [10.411, 3.842, 6.0], [0.342, 0.76, 14.475], [6.499, 3.457, 7.323], [7.624, 4.631, 7.367], [4.256, 3.054, 6.168], [7.015, 5.874, 6.544], [8.949, 10.359, 5.627], [6.198, 9.688, 11.92], [7.37, 8.236, 5.502], [5.612, 3.135, 12.227], [3.783, 0.12, 7.197], [2.161, 4.063, 9.729], [3.461, 9.398, 6.166], [6.483, 8.164, 11.571], [7.291, 8.768, 8.708], [8.755, 1.414, 7.693], [9.219, 9.574, 19.957], [9.665, 4.63, 12.498], [7.536, 3.947, 10.211], [9.322, 3.626, 13.729], [3.754, 7.947, 11.971], [2.096, 7.242, 5.297], [6.136, 8.044, 7.818], [7.091, 1.838, 5.564], [2.659, 5.347, 14.032], [9.135, 4.276, 6.913], [0.604, 6.722, 5.784], [6.324, 7.329, 6.354], [3.176, 3.6, 8.548], [0.944, 2.938, 9.785], [9.54, 0.869, 10.065], [7.487, 2.378, 9.784], [7.843, 4.937, 8.931], [9.776, 2.42, 5.418], [7.441, 8.066, 10.198], [1.647, 8.322, 9.259], [1.421, 3.504, 6.583], [3.222, 7.095, 7.62], [8.769, 4.255, 11.218], [3.409, 7.758, 6.141], [8.639, 8.682, 7.749], [7.998, 6.512, 13.905], [4.869, 7.239, 5.633], [4.155, 8.553, 13.388], [10.0, 7.893, 5.519], [8.78, 8.806, 6.1], [1.572, 0.355, 9.863], [7.026, 10.352, 8.956], [6.134, 4.129, 11.014], [7.767, 3.552, 14.273], [5.098, 7.34, 11.263], [2.996, 4.184, 11.129], [5.224, 0.85, 6.972], [3.758, 9.966, 8.658], [0.659, 4.793, 11.999], [2.479, 6.95, 11.864], [0.204, 5.249, 5.163], [0.657, 6.54, 7.401], [2.58, 9.622, 9.701], [5.748, 2.313, 6.451], [6.981, 2.788, 13.077], [1.165, 2.415, 20.228], [5.911, 7.563, 16.19], [7.895, 2.551, 23.831], [10.066, 1.115, 18.29], [5.487, 6.168, 17.705], [0.318, 2.978, 18.43], [8.3, 7.889, 19.913], [3.614, 6.119, 16.975], [7.281, 5.124, 14.348], [2.645, 6.055, 23.825], [3.536, 8.205, 20.121], [10.336, 2.554, 23.774], [5.058, 1.441, 17.504], [7.897, 6.049, 23.826], [2.638, 9.554, 23.829], [10.29, 7.806, 21.817], [9.041, 7.803, 23.404], [8.155, 7.954, 17.825], [6.454, 9.55, 22.304], [2.074, 4.273, 18.242], [9.042, 0.8, 23.406], [1.751, 9.474, 20.257], [7.567, 4.297, 22.014], [7.448, 5.274, 17.694], [6.551, 9.574, 20.239], [3.788, 0.802, 23.404], [5.04, 0.801, 21.819], [7.57, 0.798, 22.018], [2.299, 0.83, 19.649], [5.041, 7.8, 21.817], [3.788, 7.804, 23.401], [3.791, 4.303, 23.406], [8.672, 0.962, 19.676], [3.931, 9.969, 19.202], [4.956, 7.476, 18.969], [1.205, 6.056, 22.298], [4.687, 0.114, 12.991], [3.912, 2.03, 19.735], [6.455, 6.05, 22.303], [7.568, 7.802, 22.016], [5.04, 4.301, 21.821], [10.292, 0.802, 21.818], [5.277, 4.292, 18.591], [10.337, 6.055, 23.771], [9.411, 6.08, 17.434], [2.073, 1.72, 17.838], [4.025, 3.444, 15.96], [2.318, 7.806, 22.01], [2.32, 0.805, 22.012], [9.498, 6.37, 19.353], [6.454, 2.548, 22.304], [3.763, 3.036, 17.924], [1.202, 9.555, 22.299], [8.998, 3.133, 19.473], [5.533, 0.711, 19.464], [10.332, 9.555, 23.773], [1.205, 2.554, 22.301], [2.643, 2.554, 23.83], [0.818, 6.751, 17.113], [8.509, 7.242, 15.288], [6.666, 2.355, 20.185], [2.034, 2.815, 13.906], [5.079, 9.55, 23.772], [9.042, 4.299, 23.401], [5.085, 2.55, 23.778], [5.087, 6.054, 23.777], [7.89, 9.551, 23.837], [2.319, 4.304, 22.014], [2.346, 6.731, 19.536], [7.273, 4.262, 19.486], [10.291, 4.3, 21.816], [6.591, 1.106, 16.266], [2.296, 5.268, 12.332], [3.394, 3.771, 14.43], [2.744, 0.403, 13.302], [4.94, 1.748, 11.837], [3.535, 8.61, 15.825], [5.434, 0.6, 14.718], [8.781, 0.401, 13.25], [7.3, 0.682, 18.235], [6.928, 6.098, 20.235], [10.025, 4.264, 17.153], [7.718, 9.957, 15.761], [7.449, 8.348, 16.278], [9.331, 6.14, 13.046], [7.572, 2.7, 15.612], [0.375, 9.989, 16.596], [3.289, 9.269, 11.1], [10.207, 8.13, 11.321], [2.146, 6.015, 17.945]]}, "structure_after_r2SCAN": {"cell_angstrom": [10.5, 10.5, 29.0], "elements": "Si Si O O O O Si Si O Si Si Si O O Si O O O O O Si Si Si O Si Si O O Si Si O Si O O O O O Si Si O O O O O O O O O O O Si O Si O O O Si O O O Si O O O O O O O O Si Si O O O O O Hf Hf Hf O O O Hf O O O O O Hf O Hf O Hf O O O O Hf O O Hf O Hf Hf Hf O O Hf Hf O Hf O O O O O Hf O O O O O Hf Hf Hf O Hf O Hf O O O O O O Hf O O O O O Hf O Hf Ge Ge O O Tl O Tl O O O O Ge O O Tl O Tl Ge", "tags": "111011101000100000101010100111110001000011100110010010100101111001100101112111111212122221212121122212221112112222121112212121122211112222221121111111111111111111", "positions_angstrom": [[0.524, 1.486, 10.404], [8.165, 1.077, 9.152], [1.744, 5.621, 9.407], [2.651, 1.291, 7.159], [0.601, 1.608, 11.996], [4.654, 3.984, 13.217], [1.395, 1.374, 13.458], [8.625, 1.405, 6.05], [7.159, 7.498, 12.836], [2.862, 2.906, 7.09], [1.826, 6.92, 8.443], [10.411, 3.842, 6.0], [0.292, 0.795, 14.45], [6.499, 3.457, 7.323], [7.624, 4.631, 7.367], [4.256, 3.054, 6.168], [7.015, 5.874, 6.544], [8.949, 10.359, 5.627], [6.141, 9.71, 11.892], [7.37, 8.236, 5.502], [5.572, 3.149, 12.186], [3.783, 0.12, 7.197], [2.136, 4.056, 9.712], [3.461, 9.398, 6.166], [6.446, 8.194, 11.537], [7.291, 8.768, 8.708], [8.755, 1.414, 7.693], [8.95, 9.78, 19.866], [9.613, 4.693, 12.52], [7.513, 3.966, 10.216], [9.271, 3.67, 13.73], [3.736, 7.954, 11.949], [2.096, 7.242, 5.297], [6.136, 8.044, 7.818], [7.091, 1.838, 5.564], [2.612, 5.384, 13.983], [9.135, 4.276, 6.913], [0.604, 6.722, 5.784], [6.324, 7.329, 6.354], [3.176, 3.6, 8.548], [0.917, 2.94, 9.73], [9.538, 0.854, 10.037], [7.504, 2.395, 9.783], [7.843, 4.937, 8.931], [9.776, 2.42, 5.418], [7.429, 8.076, 10.189], [1.629, 8.335, 9.227], [1.421, 3.504, 6.583], [3.222, 7.095, 7.62], [8.709, 4.333, 11.24], [3.409, 7.758, 6.141], [8.639, 8.682, 7.749], [7.914, 6.565, 13.9], [4.869, 7.239, 5.633], [4.1, 8.571, 13.366], [10.0, 7.893, 5.519], [8.78, 8.806, 6.1], [1.567, 0.37, 9.858], [7.026, 10.352, 8.956], [6.079, 4.137, 10.96], [7.701, 3.603, 14.236], [5.071, 7.353, 11.221], [2.93, 4.16, 11.127], [5.224, 0.85, 6.972], [3.758, 9.966, 8.658], [0.586, 4.88, 11.961], [2.46, 6.954, 11.803], [0.204, 5.249, 5.163], [0.657, 6.54, 7.401], [2.559, 9.631, 9.684], [5.748, 2.313, 6.451], [6.959, 2.823, 13.018], [0.895, 2.679, 20.132], [5.708, 7.69, 16.118], [7.58, 2.794, 23.729], [9.849, 1.285, 18.283], [5.285, 6.395, 17.734], [0.06, 3.18, 18.325], [8.124, 8.057, 19.885], [3.427, 6.273, 16.929], [7.202, 5.168, 14.292], [2.33, 6.299, 23.722], [3.222, 8.444, 20.037], [10.021, 2.797, 23.672], [4.807, 1.622, 17.444], [7.582, 6.293, 23.724], [2.323, 9.798, 23.726], [9.975, 8.05, 21.715], [8.726, 8.046, 23.301], [7.918, 8.109, 17.789], [6.139, 9.794, 22.201], [1.823, 4.48, 18.146], [8.727, 1.043, 23.304], [1.428, 9.715, 20.155], [7.252, 4.541, 21.912], [7.228, 5.437, 17.632], [6.283, 9.825, 20.154], [3.473, 1.045, 23.302], [4.725, 1.044, 21.717], [7.254, 1.042, 21.915], [2.012, 1.066, 19.57], [4.726, 8.043, 21.715], [3.473, 8.047, 23.298], [3.476, 4.546, 23.303], [8.417, 1.165, 19.648], [3.635, 10.219, 19.164], [4.637, 7.777, 18.867], [0.89, 6.299, 22.195], [4.603, 0.15, 12.945], [3.641, 2.268, 19.652], [6.14, 6.293, 22.2], [7.253, 8.046, 21.913], [4.725, 4.545, 21.718], [9.977, 1.045, 21.716], [5.04, 4.501, 18.542], [10.022, 6.298, 23.669], [9.178, 6.255, 17.356], [1.818, 1.942, 17.741], [3.976, 3.581, 15.912], [2.003, 8.05, 21.907], [2.005, 1.049, 21.91], [9.282, 6.518, 19.287], [6.139, 2.791, 22.202], [3.529, 3.26, 17.875], [0.887, 9.799, 22.196], [8.739, 3.335, 19.36], [5.259, 0.93, 19.389], [10.017, 9.799, 23.671], [0.89, 2.798, 22.198], [2.328, 2.798, 23.727], [0.588, 6.938, 16.984], [8.335, 7.354, 15.279], [6.395, 2.579, 20.092], [1.986, 2.847, 13.862], [4.764, 9.794, 23.669], [8.727, 4.543, 23.299], [4.77, 2.794, 23.675], [4.772, 6.298, 23.675], [7.575, 9.795, 23.734], [2.004, 4.548, 21.912], [2.06, 6.965, 19.418], [7.034, 4.467, 19.431], [9.976, 4.544, 21.713], [6.372, 1.264, 16.253], [2.242, 5.281, 12.3], [3.347, 3.811, 14.377], [2.649, 0.412, 13.208], [4.897, 1.768, 11.772], [3.297, 8.719, 15.788], [5.264, 0.734, 14.656], [8.702, 0.374, 13.347], [7.064, 0.872, 18.169], [6.618, 6.358, 20.09], [9.779, 4.452, 17.019], [7.487, 10.092, 15.719], [7.233, 8.48, 16.232], [9.299, 6.199, 13.11], [7.454, 2.77, 15.572], [0.194, 10.144, 16.699], [3.259, 9.266, 11.076], [10.378, 8.156, 11.548], [1.914, 6.217, 17.836]]}, "run_times": ["melt and quench of 2 cells with the learned potential PET-MAD, 64 runs (162 atoms): 2,270 to 5,699 s each on 4 vCPUs (AMD EPYC, Intel Xeon).", "r²SCAN relaxation, 128 runs (162 atoms): 89 to 699 s each on 16 vCPUs (AMD EPYC, Intel Xeon).", "HSE06 single point, 4 runs (162 atoms): 408 to 1,136 s each on 16 vCPUs (AMD EPYC, Intel Xeon)."]}